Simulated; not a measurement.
{"formula": "ScAlTeO6", "space_group": "P-31c", "property": "point defect", "of": {"defect": "interstitial H"}, "method": {"name": "r²SCAN supercell at one k-point, searched from several starting structures in PBEsol, corrected for its size, and set against HSE06's band edges", "program": "VASP 6.6.1, with our DFT code for the band edges and the permittivity, and pydefect 0.10.1 for the correction"}, "notes": ["Charges from +1 to −1 were calculated, in a supercell of 72 atoms whose images lie 9.9 Å apart. There, at one mean-value k-point, away from Γ, VASP relaxed ten defect structures with PBEsol, and then, with r²SCAN, the best at each charge that the defect held. A relaxation stops, often at its first step in the second functional, once it is predicted to gain under 4 meV more in the first or 8 meV in the second, and that gain is counted. One that runs out of steps may have up to 50 meV left. The size correction (after Kumagai and Oba) uses a static permittivity of 13.3 to 13.4 by axis.", "Only its likeliest places were calculated, so a lower one may have been missed. Only the nearest neighbours are listed, so longer bonds may be left out.", "The remaining notes are on the crystal's structure and ground state.", "The gap in r²SCAN is typically 20 to 30% too narrow, by our tests."], "caution": "Some of these results are doubtful; see the notes after them.", "structure": {"cell": {"a": 4.957, "c": 9.149}, "sites": [["Sc", "2b", 0, 0, 0], ["Al", "2c", "1/3", "2/3", 0.25], ["Te", "2d", "2/3", "1/3", 0.25], ["O", "12i", 0.0026, 0.355, 0.1361]], "relaxed_in": "r²SCAN", "starting_structure": "a calculated one from the Alexandria database"}, "values": {"stable_charges": null, "transition_levels": null, "formation_energy_with_fermi_level_at_valence_band_top_eV": null, "formation_energy_with_fermi_level_in_mid_gap_eV": null}, "ground_state": {"method": "r²SCAN", "program": "our DFT code", "energy_above_hull_meV_per_atom": 24, "magnetic_order": "none"}, "notes_on_the_results": {"notes": ["The band edges are HSE06's, by our DFT code, 5.3 eV apart. Aligned by the mean electrostatic potential, HSE06's valence-band top lies 0.84 eV below r²SCAN's, and its conduction-band bottom 0.46 eV above r²SCAN's, whose gap is 3.99 eV with the supercell's settings. These values leave out spin–orbit coupling, which hardly changes the ground state's gap. Unless it is said below, a deep level stays put while those edges move, so its depth changes by that edge's shift.", "The defect's levels aren't settled, since at a charge of −1 a run didn't finish or didn't settle.", "The study goes on without counting those runs of the defect, so none of the numbers below is settled. As the Fermi level rises through the gap, the defect's charge goes from +1 to −1. (+1/−1) lies 3.99 eV above the valence-band top and 1.30 eV below the conduction-band bottom. It takes more than one electron at once (negative U), and there the charge 0 lies 0.18 eV higher. A missing state could only deepen the donor level.", "At a charge of +1, it has 1 O at 1.10 Å. At a charge of −1, it has 1 O at 1.01 Å.", "Formation energy, not settled: 0.30 eV with the Fermi level in mid-gap (−2.35 eV at the valence-band top and 0.34 eV at the conduction-band bottom), under the conditions of growth that favour the defect most, with a chemical potential, counted from the element at 0 K, of −0.90 eV for H, in equilibrium with solid Al₂TeO₆ (structure by analogy), solid Sc₂TeO₆ from the Materials Project, solid AlO(OH) from the Materials Project, solid Al(OH)₃ from the Materials Project and solid Sc₂Te₅O₁₃ from the Materials Project. Steam and other gaseous compounds are counted only as solids at 0 K, so in a crystal that hydrogen reduces easily the true energy is higher. Where the energy is below zero, the defect would form until it had moved the Fermi level. These energies put the crystal 24 meV per atom above its competing phases of other formulas, which is within the functional's error, so it is taken as level with them, which narrows the chemical potentials' range or fixes them. From H₂ gas at 1000 K and 1 bar, whatever else that would form, H⁺ costs −2.54 eV with the Fermi level at the valence-band top.", "At a charge of −1 the defect can capture a hole from the valence-band top, which frees 3.81 eV. Its luminescence isn't settled, since its levels aren't, so these numbers are only for information. The atoms then move, by 1.2 amu^½ Å in mass-weighted distance, and give 1.06 eV to phonons, so the emission peaks at 2.75 eV. Of that relaxation, 0.33 eV is the correction for the cell's size, mostly for the ions' polarisation beyond it. The motion and its forces are only those within the cell. By the forces that set off that motion, the phonons' mean energy is 74 meV, and so the Huang–Rhys factor is 14. That makes the band 0.66 eV wide at half its height in the cold, and 0.70 eV at 300 K. The two states' parabolas cross 1.8 eV up, which is the classical barrier to capture without light. Any error in HSE06's gap passes into these energies. This capture is at the level (0/−1), 3.81 eV above the valence-band top and 1.48 eV below the conduction-band bottom. That isn't among the levels above, since the state at a charge of 0 misses being stable by 0.18 eV where it comes nearest. In that state, with one unpaired electron and 84% of the atoms' spin on one Te and five O, it has 1 O at 1.00 Å.", "At a charge of −1 at least one starting structure didn't settle, or rearranged the whole cell, and is left out. In r²SCAN the lowest state at a charge of −1 came from the proton's own structure, and lies 0.66 eV below the best from the other starting structures. From +1 to that state the H stays bonded to O, and one Te–O bond lengthens from 2.03 to 2.41 Å."], "on_the_method": {"known_error": "This sort of defect wasn't checked systematically, but donors' levels deeper than 0.1 eV were 0.4 eV from measured ones on average, and anion vacancies' 0.6 eV; formation energies were 0.5 eV off for Schottky and Frenkel pairs, nearly all in halides, and a like calculation of neutral oxygen vacancies was 0.8 eV off."}}, "run_times": {"this_property": ["Our DFT code, r²SCAN single point (18 atoms, 75 k-points): 7 s on 4 vCPUs (AMD EPYC).", "Our DFT code, HSE06 single point with band energies (18 atoms, 32 k-points, bands at 3 k-points): 35 s on 16 vCPUs (AMD EPYC).", "Our DFT code, r²SCAN single point with band energies (18 atoms, 144 k-points, bands at 4 k-points): 12 s on 4 vCPUs (AMD EPYC).", "Our DFT code, r²SCAN DFPT Γ-point phonons, permittivity and Born charges with their ground state (18 atoms, 75 k-points, further k-points of its own for the field's response): 35 s on 16 vCPUs (AMD EPYC).", "pydefect, finite-size charge corrections, 10 runs: 2 s each on 4 vCPUs (AMD EPYC), summing to 20 s.", "Its runs, timed or not, include those on the perfect crystal, and any on an element, but not those behind its hull of competing phases."]}}